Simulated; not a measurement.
{"material": "amorphous SiO₂/largely crystalline HfO₂ with an oxide layer of 50% Mg and 50% Sr", "family": "dipole layers between amorphous silica and largely crystalline hafnia", "design": {"dopant": "Mg", "codopant": "Sr", "share": 50}, "added_cations_1e14_per_cm2": {"Mg": 3.63, "Sr": 3.63}, "method": "Learned potentials made this structure. NEP89 quenched the two films, and PET-MAD relaxed them, and then, with every mass set to 25 u, melted the middle of the stack at 5000 K, held it at 3200 K for 4.5 ps, cooled it to 1400 K in 9 ps and then to 100 K, and relaxed it. r²SCAN at 500 eV (PAW, Γ point, dipole correction) then relaxed it for up to 12 steps, towards 0.12 eV/Å. Atoms tagged 0 stayed where the potentials put them, and those tagged 2 moved as one body. The undoped stacks' and crystalline oxides' values were calculated beforehand in the DFT code, with the same PAW files. A threshold shift is the vacuum step of a blank, which is the same stack with a layer of HfO₂, less this stack's.", "check_against_measurements": "This method missed its check: for six elements, differences between mean shifts were 0.32 V off, where 0.25 was allowed and predicting no change gives 0.44. That supports a large change's direction, and not its size. The other quantities are unchecked. Measured with Sr alone, in other stacks: the most negative of five caps of unknown dose (Kirsch et al., Applied Physics Letters, 2008), whose shifts were 0.25 to 0.6 V in size (Sivasubramani et al., VLSI Symposium 2007).", "limits": "There is no silicon channel, gate metal or fixed charge, and the layer was put at the interface by hand. The potentials have no explicit long-range electrostatics. PET-MAD's energies favour large dipoles more than r²SCAN's do, so it probably exaggerates differences between layers. The slab's free faces can set its gap. The melt's height is fixed by an assumed volume for each oxide, which the added thickness mostly repeats.", "note": "This is one small glass. Its step scatters from glass to glass by 0.6 to 1.2 V, depending on the layer, so only the mean of many is a prediction. A state's shares are as the DFT code divides it among the atoms, and another division would give other shares.", "zero_of_the_shifts": "The blank only adds HfO₂ to HfO₂, which should shift nothing, yet its vacuum step lies 0.26 ± 0.05 V from that of the stack with no layer, for an unknown cause. So the zero of these shifts is unsure by about that much, and those from the blank were mostly more negative than the measured ones.", "threshold_shift_of_all_cells_V": {"mean": -0.717, "standard_error": 0.08, "cells": 128, "mean_from_the_stack_with_no_layer": -0.452}, "r2SCAN": {"vacuum_step_hafnia_less_silica_eV": -1.854, "slab_gap_eV": 3.456, "highest_filled_state_shares": {"Si": 0.04, "O": 0.94, "Hf": 0.0, "Mg": 0.0, "Sr": 0.02}, "lowest_empty_state_shares": {"Si": 0.0, "O": 0.4, "Hf": 0.6, "Mg": 0.0, "Sr": 0.0}, "threshold_shift_V": 0.893, "largest_force_left_eV_per_angstrom": 0.078, "dopants": {"Mg": {"effective_coordination_number": 3.91, "oxygen_bond_angstrom": 1.962, "share_of_its_oxygens_on_Si": 0.86, "share_of_its_oxygens_on_Hf": 0.21}, "Sr": {"effective_coordination_number": 5.04, "oxygen_bond_angstrom": 2.545, "share_of_its_oxygens_on_Si": 0.73, "share_of_its_oxygens_on_Hf": 0.41}}, "Si_O_Si_bridges": 37, "oxygens_on_one_Si": 22, "O_O_bonds": 0}, "structure_from_the_learned_potentials": {"cell_angstrom": [10.5, 10.5, 28.0], "elements": "Si O Si O O Si Si O Si O O O O Si O Si O O O O Si O Si O O Si Si Si O O O O Si O O Si O O O Si O O O Si O Si O O O O O O O Si Si O O O O O O O Si Si Si O Si O O Si O O Hf Hf Hf Hf Hf O O O Hf Hf O Hf Hf O O O O O O Hf O O O O O O Hf Hf O Hf O O O O O O Hf O O O Hf O Hf O Hf Hf O O O O O Hf O Hf O O O O O Hf Hf O Hf Hf O O O O O O O O Mg O Mg O O Sr Mg O Mg Sr O O O Sr Sr O", "tags": "1111001010010000000001011110000101010010101000101011001100011111111100112221222221112211211212121111121211121212221211212212121212211221211121221111111111111111", "positions_angstrom": [[7.944, 5.232, 8.637], [5.672, 0.751, 11.838], [1.139, 2.025, 15.338], [2.587, 1.249, 15.385], [0.617, 8.298, 5.707], [5.634, 7.336, 8.388], [7.485, 3.997, 11.365], [6.863, 6.361, 8.837], [9.626, 9.067, 12.092], [8.092, 10.269, 7.783], [0.619, 5.64, 5.843], [4.846, 7.966, 9.684], [3.835, 1.949, 5.217], [0.667, 4.243, 6.673], [4.625, 6.351, 7.562], [8.202, 0.136, 6.189], [4.425, 3.103, 7.458], [7.179, 9.641, 5.377], [0.771, 4.534, 8.271], [8.822, 2.155, 8.418], [4.677, 1.736, 8.297], [8.288, 4.394, 9.975], [8.435, 2.931, 7.051], [2.31, 8.979, 9.734], [6.092, 3.218, 11.046], [1.637, 5.786, 11.429], [4.885, 2.1, 11.311], [1.352, 7.004, 6.303], [7.817, 1.752, 6.066], [5.42, 7.312, 5.216], [9.778, 3.491, 6.351], [10.336, 9.264, 10.632], [3.579, 0.453, 5.86], [6.116, 9.951, 14.205], [2.006, 3.444, 6.24], [3.409, 8.071, 10.496], [9.753, 10.49, 5.709], [1.272, 7.04, 7.936], [1.396, 6.425, 12.899], [5.799, 8.831, 5.782], [3.624, 8.664, 12.016], [2.869, 7.014, 5.754], [1.791, 4.214, 11.625], [7.788, 0.97, 8.832], [6.238, 1.427, 8.621], [0.658, 9.84, 6.205], [9.277, 6.077, 8.233], [2.009, 0.063, 5.65], [0.388, 6.069, 10.366], [0.725, 9.852, 7.814], [8.201, 0.585, 10.282], [8.488, 10.161, 12.852], [3.978, 0.544, 7.438], [3.627, 3.347, 6.063], [8.382, 4.513, 18.198], [8.445, 2.969, 12.13], [5.976, 8.555, 7.375], [4.214, 4.76, 5.464], [7.401, 4.099, 7.574], [2.019, 8.316, 15.219], [8.807, 7.661, 12.097], [4.13, 1.914, 9.853], [7.641, 6.769, 12.855], [0.308, 6.032, 8.77], [7.699, 10.097, 14.402], [2.89, 6.538, 10.69], [0.978, 9.935, 9.497], [7.187, 5.43, 12.01], [4.566, 9.791, 5.299], [4.319, 6.324, 5.959], [0.024, 0.852, 15.27], [1.129, 0.937, 9.898], [7.072, 4.482, 21.253], [9.659, 2.729, 22.351], [4.408, 9.731, 22.344], [2.906, 4.626, 17.055], [9.661, 9.728, 22.349], [8.512, 0.982, 22.777], [5.662, 6.23, 20.768], [2.941, 6.231, 20.964], [1.825, 4.482, 21.255], [5.347, 6.43, 18.558], [4.376, 4.644, 18.614], [0.141, 2.702, 18.687], [9.658, 6.227, 22.351], [5.703, 4.484, 22.728], [6.52, 6.709, 16.934], [1.522, 4.398, 18.993], [0.452, 7.984, 22.717], [8.933, 5.845, 17.4], [4.004, 9.768, 17.035], [1.825, 7.982, 21.248], [7.799, 1.033, 15.179], [8.511, 4.482, 22.779], [3.643, 2.709, 17.354], [0.452, 4.477, 22.725], [6.801, 1.091, 19.098], [9.542, 0.789, 18.317], [2.715, 8.081, 17.206], [2.803, 0.898, 17.504], [1.499, 1.09, 19.124], [7.074, 7.976, 21.249], [3.922, 6.467, 16.892], [2.938, 2.734, 20.967], [4.273, 0.911, 18.964], [1.098, 2.695, 16.885], [6.931, 4.524, 18.928], [0.414, 2.724, 20.769], [5.247, 2.724, 18.642], [8.193, 6.228, 20.957], [6.776, 7.982, 19.118], [5.659, 2.74, 20.768], [7.075, 0.982, 21.249], [2.938, 9.732, 20.956], [0.058, 9.553, 18.703], [5.701, 0.983, 22.716], [0.235, 9.395, 15.335], [5.46, 9.741, 18.645], [8.512, 7.974, 22.777], [9.351, 7.935, 19.109], [8.187, 2.733, 20.963], [3.262, 7.985, 22.774], [7.051, 9.759, 17.29], [4.409, 2.733, 22.354], [1.53, 7.927, 18.994], [1.822, 0.981, 21.25], [4.034, 2.586, 12.6], [3.262, 0.98, 22.775], [10.076, 8.333, 16.942], [0.41, 9.733, 20.764], [5.702, 7.982, 22.72], [8.044, 7.938, 17.373], [7.796, 1.243, 17.202], [3.261, 4.485, 22.785], [4.41, 6.232, 22.353], [0.18, 6.242, 18.658], [5.661, 9.727, 20.761], [8.592, 8.987, 15.192], [8.806, 3.122, 17.447], [6.202, 2.418, 16.925], [0.417, 6.227, 20.77], [9.565, 4.477, 19.317], [0.452, 0.976, 22.723], [8.184, 9.729, 20.967], [7.616, 1.203, 11.908], [1.338, 6.071, 16.985], [5.453, 9.306, 12.482], [0.97, 3.216, 14.293], [1.398, 9.881, 17.179], [5.469, 6.145, 14.857], [2.647, 3.724, 13.347], [0.307, 9.078, 13.253], [2.108, 8.194, 13.234], [0.027, 2.825, 10.472], [8.134, 6.175, 14.272], [4.216, 8.07, 18.828], [6.259, 7.584, 12.974], [4.976, 1.609, 14.75], [10.378, 5.46, 14.71], [3.459, 4.44, 15.133]]}, "structure_after_r2SCAN": {"cell_angstrom": [10.5, 10.5, 28.0], "elements": "Si O Si O O Si Si O Si O O O O Si O Si O O O O Si O Si O O Si Si Si O O O O Si O O Si O O O Si O O O Si O Si O O O O O O O Si Si O O O O O O O Si Si Si O Si O O Si O O Hf Hf Hf Hf Hf O O O Hf Hf O Hf Hf O O O O O O Hf O O O O O O Hf Hf O Hf O O O O O O Hf O O O Hf O Hf O Hf Hf O O O O O Hf O Hf O O O O O Hf Hf O Hf Hf O O O O O O O O Mg O Mg O O Sr Mg O Mg Sr O O O Sr Sr O", "tags": "1111001010010000000001011110000101010010101000101011001100011111111100112221222221112211211212121111121211121212221211212212121212211221211121221111111111111111", "positions_angstrom": [[7.959, 5.258, 8.591], [5.732, 0.823, 11.851], [1.225, 2.126, 14.987], [2.672, 1.363, 15.02], [0.617, 8.298, 5.707], [5.634, 7.336, 8.388], [7.56, 3.997, 11.269], [6.863, 6.361, 8.837], [9.663, 9.024, 11.887], [8.092, 10.269, 7.783], [0.619, 5.64, 5.843], [4.918, 8.023, 9.674], [3.835, 1.949, 5.217], [0.667, 4.243, 6.673], [4.625, 6.351, 7.562], [8.202, 0.136, 6.189], [4.425, 3.103, 7.458], [7.179, 9.641, 5.377], [0.771, 4.534, 8.271], [8.822, 2.155, 8.418], [4.677, 1.736, 8.297], [8.388, 4.451, 9.925], [8.435, 2.931, 7.051], [2.387, 9.049, 9.641], [6.204, 3.202, 10.88], [1.705, 5.797, 11.271], [4.971, 2.155, 11.235], [1.352, 7.004, 6.303], [7.817, 1.752, 6.066], [5.42, 7.312, 5.216], [9.778, 3.491, 6.351], [10.374, 9.254, 10.454], [3.579, 0.453, 5.86], [6.188, 9.838, 14.088], [2.006, 3.444, 6.24], [3.458, 8.137, 10.406], [9.753, 10.49, 5.709], [1.272, 7.04, 7.936], [1.495, 6.367, 12.773], [5.799, 8.831, 5.782], [3.69, 8.723, 11.914], [2.869, 7.014, 5.754], [1.934, 4.235, 11.354], [7.788, 0.97, 8.832], [6.238, 1.427, 8.621], [0.658, 9.84, 6.205], [9.276, 6.103, 8.153], [2.009, 0.063, 5.65], [0.386, 6.104, 10.323], [0.725, 9.852, 7.814], [8.193, 0.559, 10.275], [8.534, 10.072, 12.668], [3.978, 0.544, 7.438], [3.627, 3.347, 6.063], [8.574, 4.715, 17.801], [8.533, 3.004, 12.057], [5.976, 8.555, 7.375], [4.214, 4.76, 5.464], [7.401, 4.099, 7.574], [2.204, 8.494, 14.929], [8.877, 7.608, 11.808], [4.141, 1.906, 9.846], [7.726, 6.784, 12.635], [0.289, 6.042, 8.732], [7.76, 10.076, 14.195], [2.927, 6.611, 10.569], [1.031, 9.972, 9.438], [7.176, 5.386, 11.956], [4.566, 9.791, 5.299], [4.319, 6.324, 5.959], [0.091, 0.962, 14.994], [1.181, 0.96, 9.887], [7.287, 4.705, 20.845], [9.874, 2.952, 21.943], [4.624, 9.954, 21.936], [3.052, 4.811, 16.742], [9.876, 9.952, 21.941], [8.727, 1.205, 22.369], [5.878, 6.453, 20.36], [3.156, 6.454, 20.556], [2.04, 4.705, 20.847], [5.524, 6.634, 18.179], [4.579, 4.825, 18.248], [0.326, 2.92, 18.303], [9.873, 6.451, 21.942], [5.918, 4.708, 22.32], [6.663, 6.907, 16.55], [1.737, 4.564, 18.609], [0.667, 8.207, 22.309], [9.085, 6.056, 17.009], [4.191, 9.998, 16.652], [2.04, 8.205, 20.839], [7.858, 1.106, 14.763], [8.726, 4.705, 22.371], [3.858, 2.887, 16.928], [0.667, 4.7, 22.317], [7.013, 1.336, 18.684], [9.729, 1.001, 17.934], [2.93, 8.308, 16.868], [2.971, 1.116, 17.142], [1.687, 1.317, 18.741], [7.289, 8.2, 20.841], [4.068, 6.65, 16.568], [3.153, 2.957, 20.559], [4.467, 1.124, 18.585], [1.267, 2.866, 16.504], [7.133, 4.72, 18.536], [0.629, 2.947, 20.361], [5.456, 2.923, 18.233], [8.408, 6.451, 20.549], [6.952, 8.182, 18.719], [5.874, 2.963, 20.36], [7.29, 1.205, 20.841], [3.153, 9.956, 20.548], [0.217, 9.766, 18.346], [5.916, 1.206, 22.308], [0.409, 9.503, 15.054], [5.648, 9.955, 18.249], [8.727, 8.198, 22.369], [9.503, 8.175, 18.764], [8.402, 2.956, 20.554], [3.477, 8.208, 22.366], [7.238, 9.98, 16.94], [4.624, 2.956, 21.946], [1.724, 8.135, 18.628], [2.038, 1.204, 20.842], [4.178, 2.739, 12.504], [3.477, 1.203, 22.367], [10.336, 8.388, 16.639], [0.626, 9.956, 20.356], [5.918, 8.205, 22.312], [8.21, 8.111, 16.973], [7.999, 1.442, 16.79], [3.476, 4.708, 22.376], [4.625, 6.455, 21.945], [0.334, 6.512, 18.251], [5.876, 9.95, 20.353], [8.729, 9.067, 15.025], [9.01, 3.338, 17.034], [6.423, 2.63, 16.512], [0.632, 6.45, 20.362], [9.763, 4.706, 18.913], [0.667, 1.2, 22.315], [8.4, 9.952, 20.559], [7.709, 1.249, 11.907], [1.469, 6.202, 16.614], [5.533, 9.327, 12.306], [1.012, 3.277, 13.915], [1.571, 10.071, 16.84], [5.56, 6.157, 14.527], [2.737, 3.853, 13.12], [0.361, 9.024, 13.031], [2.182, 8.16, 13.024], [0.107, 2.86, 10.416], [8.258, 6.291, 14.068], [4.404, 8.296, 18.459], [6.358, 7.616, 12.696], [5.106, 1.58, 14.47], [10.447, 5.48, 14.541], [3.507, 4.641, 14.821]]}, "run_times": ["melt and quench of 2 cells with the learned potential PET-MAD, 64 runs (160 atoms): 1,977 to 6,755 s each on 4 vCPUs (AMD EPYC, Intel Xeon).", "r²SCAN relaxation, 128 runs (160 atoms): 87 to 1,146 s each on 16 vCPUs (AMD EPYC, Intel Xeon).", "HSE06 single point, 4 runs (160 atoms): 406 to 487 s each on 16 vCPUs (AMD EPYC)."]}